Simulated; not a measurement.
{"formula": "TlCr5Se8", "space_group": "C2/m", "property": "the gap and the moments in a hybrid functional", "method": {"name": "a hybrid functional, starting from the crystal as relaxed in r²SCAN", "program": "dft", "settings": {"hybrid": "r2SCAN0"}, "run_in": "r²SCAN0", "as_run": ["The DFT code calculated the crystal as relaxed in r²SCAN, with no atom moved and in its magnetic order, in r²SCAN0, which has 25% exact exchange at every range, with the rest of exchange and correlation from r²SCAN."], "in_general": "Bands and any moments are made self-consistent in the hybrid from the ground state's magnetic order, with atoms held and without spin–orbit coupling. The less a crystal screens, the more exact exchange it needs. In our tests against 125 nonmagnetic solids' measured gaps, HSE06 was mostly nearer where PBE0 gave under 5 eV, which averaged 0.5 too wide. PBE0 was nearer above. Beyond 6.5 eV both fell short. The DFT code gives the levels and the moments, and our own scripts find the band edges among them.", "caveats": ["Spin–orbit coupling, which is left out, may narrow this gap. In our tests on 202 insulators with thallium, pooled over methods from PBE and r²SCAN to hybrids and G₀W₀, it took 0.15 eV off the gap in the median, and up to 1.0."]}, "notes": ["The DFT code calculated the crystal as relaxed in r²SCAN, with no atom moved and in its magnetic order, in r²SCAN0, which has 25% exact exchange at every range, with the rest of exchange and correlation from r²SCAN."], "structure": {"cell": {"a": 18.949, "b": 3.665, "c": 9.089, "beta": 105.32}, "sites": [["Tl", "2a", 0, 0, 0], ["Cr", "2d", 0, 0.5, 0.5], ["Cr", "4i", 0.1578, 0, 0.4743], ["Cr", "4i", 0.2044, 0, 0.8343], ["Se", "4i", 0.0761, 0, 0.6515], ["Se", "4i", 0.2619, 0, 0.3441], ["Se", "4i", 0.3299, 0, 0.0109], ["Se", "4i", 0.4164, 0, 0.6775]], "relaxed_in": "r²SCAN", "starting_structure": "a measured one from the Crystallography Open Database"}, "values": {"band_gap_by_r²SCAN0_in_eV": 1.72}, "notes_on_the_results": {"notes": ["Band gap (r²SCAN0): 1.72 eV, indirect, from the zone-boundary point k = (0, 0, 0.5) to a point near k = (0, 0.16, 0). Both edges belong to the majority spin. The least direct gap within one spin is 1.87 eV, at a point near k = (0, 0.16, 0). Spin–orbit coupling, which is left out, may narrow this gap. In our tests on 202 insulators with thallium, pooled over methods from PBE and r²SCAN to hybrids and G₀W₀, it took 0.15 eV off the gap in the median, and up to 1.0. r²SCAN's own gap is 0.42 eV, from the zone-boundary point k = (1, 0, −0.5) to a point near k = (1, 0.47, −0.5), and its least direct gap within one spin is 0.65 eV. Here k is in the reciprocal axes of the conventional cell.", "Moments in r²SCAN0: Cr1 3.01 (2.89 before), Cr2 3.06 (2.94 before), Cr3 3.06 (2.94 before), Se3 0.20 (0.15 before), Se4 0.16 (0.12 before) μB, with a net moment of 15.00 μB per formula unit."]}, "run_times": {"this_calculation": ["r²SCAN0 single point (14 atoms, 36 k-points, spin-polarised): 44 s on 16 vCPUs (AMD EPYC).", "r²SCAN0 single point with band energies (14 atoms, 36 k-points, bands at 10 k-points, spin-polarised): 81 s on 16 vCPUs (AMD EPYC).", "Together these used 33 vCPU-minutes."]}}